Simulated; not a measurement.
{"material": "amorphous SiO₂/largely crystalline HfO₂ with an oxide layer of 75% W and 25% Pb", "family": "dipole layers between amorphous silica and largely crystalline hafnia", "design": {"dopant": "Pb", "codopant": "W", "share": 75}, "added_cations_1e14_per_cm2": {"Pb": 1.81, "W": 5.44}, "method": "Learned potentials made this structure. NEP89 quenched the two films, and PET-MAD relaxed them, and then, with every mass set to 25 u, melted the middle of the stack at 5000 K, held it at 3200 K for 4.5 ps, cooled it to 1400 K in 9 ps and then to 100 K, and relaxed it. r²SCAN at 500 eV (PAW, Γ point, dipole correction) then relaxed it for up to 12 steps, towards 0.12 eV/Å. Atoms tagged 0 stayed where the potentials put them, and those tagged 2 moved as one body. The undoped stacks' and crystalline oxides' values were calculated beforehand in the DFT code, with the same PAW files. A threshold shift is the vacuum step of a blank, which is the same stack with a layer of HfO₂, less this stack's.", "check_against_measurements": "This method missed its check: for six elements, differences between mean shifts were 0.32 V off, where 0.25 was allowed and predicting no change gives 0.44. That supports a large change's direction, and not its size. The other quantities are unchecked. No measured shift was compared for Pb. No measured shift was compared for W.", "limits": "There is no silicon channel, gate metal or fixed charge, and the layer was put at the interface by hand. The potentials have no explicit long-range electrostatics. PET-MAD's energies favour large dipoles more than r²SCAN's do, so it probably exaggerates differences between layers. The slab's free faces can set its gap. The melt's height is fixed by an assumed volume for each oxide, which the added thickness mostly repeats.", "note": "This is one small glass. Its step scatters from glass to glass by 0.6 to 1.2 V, depending on the layer, so only the mean of many is a prediction. A state's shares are as the DFT code divides it among the atoms, and another division would give other shares.", "zero_of_the_shifts": "The blank only adds HfO₂ to HfO₂, which should shift nothing, yet its vacuum step lies 0.26 ± 0.05 V from that of the stack with no layer, for an unknown cause. So the zero of these shifts is unsure by about that much, and those from the blank were mostly more negative than the measured ones.", "threshold_shift_of_all_cells_V": {"mean": -0.523, "standard_error": 0.065, "cells": 128, "mean_from_the_stack_with_no_layer": -0.258}, "r2SCAN": {"vacuum_step_hafnia_less_silica_eV": -0.424, "slab_gap_eV": 3.002, "highest_filled_state_shares": {"O": 0.95, "Si": 0.0, "Hf": 0.04, "W": 0.0, "Pb": 0.0}, "lowest_empty_state_shares": {"O": 0.35, "Si": 0.0, "Hf": 0.04, "W": 0.59, "Pb": 0.02}, "threshold_shift_V": -0.544, "largest_force_left_eV_per_angstrom": 0.1, "dopants": {"Pb": {"effective_coordination_number": 3.49, "oxygen_bond_angstrom": 2.394, "share_of_its_oxygens_on_Si": 0.0, "share_of_its_oxygens_on_Hf": 0.14}, "W": {"effective_coordination_number": 4.66, "oxygen_bond_angstrom": 1.854, "share_of_its_oxygens_on_Si": 0.0, "share_of_its_oxygens_on_Hf": 0.56}}, "Si_O_Si_bridges": 48, "oxygens_on_one_Si": 0, "O_O_bonds": 0}, "structure_from_the_learned_potentials": {"cell_angstrom": [10.5, 10.5, 31.0], "elements": "O O O Si O O Si O O Si Si Si O O Si Si O Si O Si O Si Si Si O O Si O Si O O O Si Si O O Si O O Si O O Si O O O O O O O O O O Si O Si Si O O Si O O O O O O O O Si O O O O Hf Hf O O O O O O O O Hf Hf O O Hf O O O Hf O O O O Hf Hf O O O O Hf O Hf O O O Hf O Hf Hf O O O O O Hf Hf Hf O O O Hf Hf O O Hf O Hf O O O Hf O Hf O O O O Hf O Hf O O W W O Pb O O O O O W O O W O Pb O O O O O O O O O O W W", "tags": "0110111100111100010000100000110111010111101111010000110011100111100010102121122122212112121111111122221112222122121112211221221112222211211222111111111111111111111111111111", "positions_angstrom": [[9.99, 1.163, 5.587], [6.483, 1.4, 10.82], [4.166, 8.625, 13.11], [6.334, 0.602, 7.377], [10.07, 8.274, 9.559], [7.779, 5.266, 12.629], [8.253, 3.838, 12.059], [0.403, 9.306, 11.666], [8.33, 4.993, 8.08], [7.31, 4.896, 9.344], [0.031, 1.671, 9.462], [4.147, 8.519, 9.964], [8.257, 9.772, 10.941], [0.738, 2.683, 10.489], [10.016, 8.405, 7.968], [2.273, 7.023, 7.197], [2.165, 5.665, 6.299], [7.532, 6.616, 11.779], [5.89, 4.426, 8.663], [10.462, 2.546, 6.376], [2.137, 4.033, 8.369], [7.879, 7.685, 6.154], [3.663, 4.358, 12.055], [8.198, 4.75, 6.463], [9.816, 9.944, 7.467], [5.176, 10.099, 6.825], [4.969, 8.501, 7.047], [7.59, 0.715, 6.359], [5.937, 2.026, 12.214], [7.154, 6.268, 10.217], [8.616, 7.689, 7.592], [4.813, 3.21, 12.192], [0.787, 3.916, 11.505], [9.517, 8.735, 11.009], [2.608, 6.528, 8.722], [7.926, 3.856, 10.45], [9.007, 10.452, 6.142], [2.135, 3.838, 12.46], [3.562, 4.678, 10.468], [7.663, 0.541, 10.115], [2.688, 0.061, 11.942], [3.49, 7.952, 6.603], [4.665, 7.189, 12.43], [8.892, 7.493, 11.831], [8.986, 1.436, 9.871], [5.155, 0.748, 12.94], [8.546, 9.016, 5.39], [9.881, 3.794, 12.335], [6.987, 0.029, 8.742], [0.841, 7.789, 7.246], [8.214, 6.169, 5.62], [1.482, 3.083, 6.016], [4.205, 7.205, 10.887], [4.225, 10.068, 12.277], [6.249, 7.796, 6.309], [5.566, 3.624, 7.265], [2.332, 5.149, 9.531], [6.281, 7.315, 12.529], [0.976, 0.378, 9.682], [2.477, 4.132, 6.784], [10.492, 2.224, 7.959], [7.343, 2.681, 12.784], [4.882, 9.695, 10.827], [2.582, 8.97, 9.871], [4.101, 5.715, 12.903], [5.664, 2.043, 7.577], [4.088, 3.887, 6.636], [4.992, 8.235, 8.636], [1.659, 9.939, 10.812], [6.736, 4.058, 6.216], [1.024, 5.224, 10.534], [9.41, 3.754, 6.033], [3.512, 0.362, 23.596], [1.002, 2.13, 20.114], [2.099, 5.619, 24.081], [2.938, 1.577, 15.045], [2.408, 9.125, 21.957], [8.72, 2.121, 25.56], [8.722, 9.116, 25.562], [2.265, 7.359, 20.108], [0.984, 0.37, 23.796], [6.235, 3.871, 23.796], [0.662, 9.12, 25.607], [6.355, 5.757, 20.049], [10.016, 0.369, 25.188], [10.127, 5.677, 21.654], [4.864, 3.472, 19.752], [2.1, 9.119, 24.081], [2.328, 2.133, 21.91], [8.721, 5.621, 25.563], [4.897, 2.112, 21.809], [8.958, 3.896, 21.454], [7.644, 2.078, 21.945], [2.262, 0.378, 20.081], [10.148, 9.068, 21.678], [7.518, 0.265, 20.086], [3.729, 7.34, 21.476], [4.866, 3.759, 17.774], [8.764, 7.364, 23.603], [3.47, 9.117, 25.554], [8.764, 0.365, 23.605], [0.662, 2.12, 25.609], [1.149, 9.129, 20.273], [8.594, 0.728, 17.438], [1.091, 5.523, 20.244], [6.236, 0.372, 23.795], [3.511, 3.866, 23.598], [0.983, 3.869, 23.793], [4.764, 7.369, 25.182], [2.379, 5.562, 21.936], [7.352, 9.12, 24.088], [2.098, 2.12, 24.08], [7.555, 9.098, 21.906], [5.91, 2.12, 25.609], [7.619, 5.712, 21.933], [6.171, 0.364, 15.896], [2.27, 3.828, 19.987], [4.763, 0.368, 25.181], [10.016, 3.869, 25.187], [3.698, 0.403, 21.503], [1.123, 9.24, 18.149], [0.985, 7.369, 23.795], [6.237, 7.371, 23.797], [3.684, 3.796, 21.457], [4.764, 3.869, 25.182], [5.91, 5.619, 25.61], [0.237, 0.076, 15.857], [6.348, 2.068, 20.342], [7.521, 7.502, 20.011], [7.35, 2.12, 24.087], [3.469, 2.118, 25.551], [3.471, 5.621, 25.552], [0.664, 5.618, 25.607], [10.016, 7.368, 25.187], [7.419, 3.928, 20.167], [8.918, 7.368, 21.488], [3.513, 7.365, 23.596], [6.209, 9.173, 18.416], [10.293, 3.873, 19.894], [8.761, 3.868, 23.605], [7.351, 5.62, 24.089], [5.91, 9.122, 25.609], [8.986, 0.31, 21.468], [4.913, 9.139, 21.682], [10.227, 7.373, 19.698], [6.226, 9.176, 20.191], [10.445, 0.025, 17.572], [10.118, 2.05, 21.595], [5.42, 8.134, 16.507], [0.471, 7.078, 16.193], [3.121, 4.578, 17.268], [9.216, 8.844, 17.526], [3.92, 9.824, 16.429], [10.225, 0.249, 19.753], [4.204, 1.074, 16.188], [8.692, 6.114, 17.601], [1.052, 5.884, 18.168], [2.026, 5.839, 16.461], [3.287, 6.965, 15.988], [0.815, 2.444, 15.322], [6.625, 2.411, 18.21], [5.426, 2.674, 16.051], [5.813, 5.437, 18.134], [8.196, 2.652, 15.594], [4.862, 5.537, 21.42], [0.717, 1.688, 17.91], [5.102, 7.542, 19.952], [5.126, 0.33, 20.004], [1.488, 4.775, 15.165], [3.717, 1.764, 17.729], [7.264, 1.661, 16.65], [9.982, 7.212, 17.753]]}, "structure_after_r2SCAN": {"cell_angstrom": [10.5, 10.5, 31.0], "elements": "O O O Si O O Si O O Si Si Si O O Si Si O Si O Si O Si Si Si O O Si O Si O O O Si Si O O Si O O Si O O Si O O O O O O O O O O Si O Si Si O O Si O O O O O O O O Si O O O O Hf Hf O O O O O O O O Hf Hf O O Hf O O O Hf O O O O Hf Hf O O O O Hf O Hf O O O Hf O Hf Hf O O O O O Hf Hf Hf O O O Hf Hf O O Hf O Hf O O O Hf O Hf O O O O Hf O Hf O O W W O Pb O O O O O W O O W O Pb O O O O O O O O O O W W", "tags": "0110111100111100010000100000110111010111101111010000110011100111100010102121122122212112121111111122221112222122121112211221221112222211211222111111111111111111111111111111", "positions_angstrom": [[9.99, 1.163, 5.587], [6.504, 1.402, 10.808], [4.181, 8.639, 13.09], [6.334, 0.602, 7.377], [10.077, 8.27, 9.555], [7.761, 5.28, 12.622], [8.248, 3.854, 12.069], [0.412, 9.32, 11.654], [8.33, 4.993, 8.08], [7.31, 4.896, 9.344], [0.044, 1.68, 9.468], [4.154, 8.526, 9.969], [8.269, 9.765, 10.93], [0.744, 2.693, 10.499], [10.016, 8.405, 7.968], [2.273, 7.023, 7.197], [2.165, 5.665, 6.299], [7.542, 6.628, 11.768], [5.89, 4.426, 8.663], [10.462, 2.546, 6.376], [2.137, 4.033, 8.369], [7.879, 7.685, 6.154], [3.672, 4.371, 12.06], [8.198, 4.75, 6.463], [9.816, 9.944, 7.467], [5.176, 10.099, 6.825], [4.969, 8.501, 7.047], [7.59, 0.715, 6.359], [5.946, 2.037, 12.189], [7.164, 6.274, 10.206], [8.616, 7.689, 7.592], [4.82, 3.215, 12.139], [0.78, 3.937, 11.503], [9.532, 8.734, 11.007], [2.608, 6.528, 8.722], [7.921, 3.86, 10.454], [9.007, 10.452, 6.142], [2.124, 3.888, 12.475], [3.544, 4.687, 10.474], [7.678, 0.536, 10.11], [2.706, 0.08, 11.925], [3.49, 7.952, 6.603], [4.685, 7.202, 12.426], [8.913, 7.487, 11.823], [9.0, 1.432, 9.866], [5.17, 0.765, 12.925], [8.546, 9.016, 5.39], [9.876, 3.829, 12.325], [6.987, 0.029, 8.742], [0.841, 7.789, 7.246], [8.214, 6.169, 5.62], [1.482, 3.083, 6.016], [4.22, 7.21, 10.883], [4.234, 10.082, 12.27], [6.249, 7.796, 6.309], [5.566, 3.624, 7.265], [2.323, 5.152, 9.53], [6.3, 7.351, 12.503], [0.999, 0.393, 9.675], [2.477, 4.132, 6.784], [10.492, 2.224, 7.959], [7.341, 2.687, 12.783], [4.892, 9.707, 10.82], [2.59, 8.972, 9.871], [4.15, 5.717, 12.893], [5.664, 2.043, 7.577], [4.088, 3.887, 6.636], [4.992, 8.235, 8.636], [1.672, 9.95, 10.81], [6.736, 4.058, 6.216], [1.007, 5.231, 10.513], [9.41, 3.754, 6.033], [3.712, 1.111, 23.411], [1.223, 2.892, 19.968], [2.3, 6.368, 23.896], [3.32, 2.407, 14.79], [2.611, 9.87, 21.769], [8.92, 2.87, 25.376], [8.922, 9.865, 25.377], [2.473, 8.113, 19.914], [1.184, 1.119, 23.611], [6.436, 4.62, 23.611], [0.862, 9.869, 25.423], [6.56, 6.505, 19.898], [10.216, 1.118, 25.003], [10.336, 6.45, 21.435], [5.072, 4.237, 19.553], [2.3, 9.868, 23.896], [2.538, 2.892, 21.729], [8.921, 6.37, 25.378], [5.108, 2.872, 21.616], [9.167, 4.651, 21.275], [7.849, 2.833, 21.751], [2.476, 1.132, 19.917], [10.343, 9.818, 21.49], [7.73, 1.028, 19.89], [3.916, 8.081, 21.302], [5.091, 4.542, 17.579], [8.964, 8.113, 23.419], [3.67, 9.866, 25.369], [8.964, 1.114, 23.42], [0.862, 2.869, 25.424], [1.359, 9.886, 20.1], [8.913, 1.623, 17.223], [1.303, 6.271, 20.03], [6.436, 1.121, 23.611], [3.711, 4.615, 23.413], [1.183, 4.618, 23.608], [4.964, 8.118, 24.998], [2.574, 6.318, 21.74], [7.552, 9.869, 23.904], [2.298, 2.869, 23.896], [7.738, 9.846, 21.692], [6.11, 2.868, 25.424], [7.824, 6.461, 21.747], [6.576, 1.255, 15.61], [2.485, 4.585, 19.798], [4.963, 1.117, 24.996], [10.216, 4.618, 25.002], [3.908, 1.163, 21.331], [1.397, 10.038, 17.968], [1.185, 8.118, 23.61], [6.437, 8.12, 23.613], [3.894, 4.554, 21.275], [4.964, 4.618, 24.997], [6.11, 6.368, 25.425], [0.589, 0.973, 15.7], [6.561, 2.826, 20.148], [7.746, 8.219, 19.808], [7.55, 2.869, 23.903], [3.669, 2.866, 25.366], [3.671, 6.37, 25.368], [0.864, 6.367, 25.423], [10.216, 8.117, 25.002], [7.635, 4.685, 19.988], [9.125, 8.116, 21.292], [3.713, 8.114, 23.411], [6.421, 9.913, 18.25], [10.502, 4.62, 19.715], [8.961, 4.617, 23.42], [7.551, 6.369, 23.905], [6.11, 9.87, 25.424], [9.189, 1.073, 21.274], [5.119, 9.892, 21.515], [10.439, 8.156, 19.461], [6.415, 9.931, 20.029], [10.735, 0.842, 17.403], [10.322, 2.799, 21.423], [5.831, 8.871, 16.321], [0.874, 7.996, 16.025], [3.291, 5.252, 17.035], [9.498, 9.691, 17.28], [4.36, 10.592, 16.046], [10.44, 1.0, 19.56], [4.595, 1.857, 15.91], [9.0, 6.978, 17.219], [1.278, 6.633, 17.94], [2.338, 6.681, 16.279], [3.704, 7.743, 15.983], [1.313, 3.357, 15.406], [6.868, 3.207, 18.018], [5.727, 3.528, 15.833], [6.017, 6.214, 17.954], [8.5, 3.63, 15.436], [5.06, 6.284, 21.255], [1.024, 2.486, 17.806], [5.317, 8.294, 19.804], [5.334, 1.072, 19.831], [1.845, 5.778, 14.86], [4.054, 2.45, 17.472], [7.588, 2.569, 16.438], [10.273, 8.061, 17.523]]}, "run_times": ["melt and quench of 2 cells with the learned potential PET-MAD, 64 runs (172 atoms): 2,232 to 5,396 s each on 4 vCPUs (AMD EPYC, Intel Xeon).", "r²SCAN relaxation, 128 runs (172 atoms): 120 to 1,000 s each on 16 vCPUs (AMD EPYC, Intel Xeon).", "HSE06 single point, 4 runs (172 atoms): 479 to 562 s each on 16 vCPUs (AMD EPYC)."]}